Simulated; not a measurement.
{"formula": "LaY2Co", "space_group": "Cmcm", "property": "a calculation that gave no result", "of": {"calculation": "magnetocrystalline anisotropy", "settings": {"functional": "r2SCAN", "self-consistent": false}}, "method": {"name": "magnetocrystalline anisotropy, for the crystal as relaxed in r²SCAN", "program": "dft"}, "notes": ["The remaining notes are on the crystal's structure and ground state.", "r²SCAN puts the magnetic metals Cr, Fe and Co too low in energy beside many of their compounds, so one that has been made can seem unstable, most of all where that element is among its competing phases."], "caution": "The crystal's structure or ground state is in some doubt; see the notes after the results.", "structure": {"cell": {"a": 3.656, "b": 12.396, "c": 9.805}, "sites": [["La", "4c", 0, 0.0934, 0.25], ["Y", "8f", 0, 0.3558, 0.078], ["Co", "4c", 0, 0.7446, 0.25]], "relaxed_in": "r²SCAN", "starting_structure": "a calculated one from the Alexandria database"}, "ground_state": {"method": "r²SCAN", "program": "dft", "energy_above_hull_meV_per_atom": 61, "magnetic_order": "antiferromagnetic", "kind_of_order_is_decided_in_this_method": false}, "notes_on_the_results": {"notes": ["The anisotropy is not settled, since the spins' response to spin–orbit coupling could not be solved.", "The remaining notes are on the crystal's structure and ground state.", "Another structure of this formula, one from Alexandria in space group Pnma, lies 49 meV per atom below the crystal.", "The magnetic order is undecided, since the lowest states are too close to rank with confidence. DFT often gives a metal weak moments that the real one lacks, so this one's may not be real."]}, "run_times": {"this_calculation": ["r²SCAN single point with force-theorem magnetic anisotropy, stopped by an error (16 atoms, 108 k-points, spin-polarised): 3.7 min on 16 vCPUs (Intel Xeon)."]}}